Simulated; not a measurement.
{"formula": "MgCrB4", "space_group": "Pbam", "property": "magnetic ordering temperature, exchange couplings and magnons", "method": {"name": "r²SCAN linear response, with a classical Monte Carlo", "program": "The DFT code and UppASD 6.0.2"}, "notes": ["These values belong to the calculated collinear order, which may well not be the real one, and another order would have others.", "The spins are turned slightly, with all the electrons free to relax, and the energy is mapped on E = −Σ J e·e over pairs of unit vectors, so a positive J favours parallel spins.", "The model leaves out anisotropy, which can hold a collinear order against a small gain.", "The Curie–Weiss temperature is much rougher than an ordering temperature, and can have the wrong sign where couplings compete.", "A coupling's neighbours are the number of such pairs that an atom of its first site has, on average.", "With the same couplings, quantum spins S would have mean-field and Curie–Weiss temperatures (S + 1)/S times as large as these classical ones.", "The remaining notes are on the crystal's structure and ground state.", "r²SCAN can choose the wrong magnetic order, or give one to a crystal that really has none."], "caution": "Some of these results are doubtful; see the notes after them.", "structure": {"cell": {"a": 5.839, "b": 11.219, "c": 3.306}, "sites": [["Mg", "4g", 0.1232, 0.1517, 0], ["Cr", "4g", 0.1302, 0.4166, 0], ["B", "4h", 0.0135, 0.6963, 0.5], ["B", "4h", 0.117, 0.5509, 0.5], ["B", "4h", 0.1333, 0.969, 0.5], ["B", "4h", 0.2053, 0.8156, 0.5]], "relaxed_in": "r²SCAN", "starting_structure": "a calculated one from the Open Quantum Materials Database"}, "values": {"neel_temperature_K": 149, "mean_field_temperature_K": 1180, "curie_weiss_temperature_K": -1070, "model_keeps_the_order": false, "magnon_bandwidth_meV": null, "mean_spins_with_what_they_induce_μB": {"Cr": 1.99}, "chief_couplings": [{"pair": "Cr–Cr", "distance_Å": 2.41, "neighbours": 1, "spins": "opposed", "J_meV": -259.2}, {"pair": "Cr–Cr", "distance_Å": 3.31, "neighbours": 2, "spins": "opposed", "J_meV": -8.5}, {"pair": "Cr–Cr", "distance_Å": 4.09, "neighbours": 2, "spins": "parallel", "J_meV": 12.5}, {"pair": "Cr–Cr", "distance_Å": 5.78, "neighbours": 2, "spins": "parallel", "J_meV": -7.7}, {"pair": "Cr–Cr", "distance_Å": 5.78, "neighbours": 4, "spins": "parallel", "J_meV": 1.5}]}, "ground_state": {"method": "r²SCAN", "program": "dft", "energy_above_hull_meV_per_atom": 0, "magnetic_order": "antiferromagnetic"}, "notes_on_the_results": {"notes": ["In this calculation it has a gap of only 0.09 eV. That is judged on a k-mesh, between whose points so narrow a gap may close.", "All of one atom's couplings add up to: Cr +306 meV. In such a sum each counts as positive where it favours this order. The model fades them out between 7 and 14 Å, and each sum is of the faded ones, though the chief couplings are given whole. In the model, parallel spins lie 291 meV per spin above this order, with the structure held.", "Cooled in UppASD, the model ends in a spiral or canted state, 0.35 meV per spin below this order. That gain is 0.2% of the cooled state's energy. In that state the Cr–Cr pairs at 5.78 Å that are parallel in this order have a mean cosine of +0.76, and the Cr–Cr pairs at 8.12 Å that are opposed in this order have a mean cosine of −0.16.", "In a classical Monte Carlo (UppASD) the cooled state orders at 149 K, against 1180 K in mean field. That state isn't the collinear order that was calculated, but is nearly level with it and has no net moment either, so its temperatures are taken for the crystal's.", "The response is on a k-mesh of 64 points, with a smearing of 0.05 eV. The DFT code warned that this smearing is too wide for a gap on that mesh, so the couplings may be far from those at 0 K. The DFT code warned that this mesh is coarse for partly filled bands, so the couplings may be far off.", "For Cr, Mn, Fe and Ni, r²SCAN's couplings are usually too strong (judging by Alaei et al., arXiv:2504.15764). Classical spins order too low, which partly hides that in the temperature.", "The remaining notes are on the crystal's structure and ground state.", "Calculated moments can open a gap as narrow as this crystal's in one that is really a metal, as r²SCAN's do in TaSe₂, though a real gap may also be wider."]}, "run_times": {"this_property": ["r²SCAN single point (48 atoms, 36 k-points, spin-polarised, light settings): 10 s on 16 vCPUs (AMD EPYC).", "r²SCAN single point with exchange couplings (48 atoms, 64 k-points, spin-polarised): 4.3 min on 16 vCPUs (Intel Xeon).", "UppASD, classical Heisenberg Monte Carlo temperature scan with the model's ground state (8 spins and 844 couplings per cell, supercells of some thousands of spins): 3.6 min on 2 vCPUs (AMD EPYC).", "Together these used 78 vCPU-minutes."]}}